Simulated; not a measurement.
{"formula": "BaAg2HfSe4", "space_group": "I222", "property": "Raman spectrum", "method": {"name": "harmonic modes at Γ, from force constants by displacements in r²SCAN+rVV10, and Born charges and Raman tensors by perturbation theory in r²SCAN, with Placzek's formula for a powder's areas at 532 nm and 300 K, off resonance", "program": "The DFT code, with our own scripts for the modes, their symmetries and their areas", "known_error": "In our tests on 40 insulators, half of 110 measured Raman lines were met within 1.4%, and nine in ten within 7%; the line of largest area was the one that is measured strongest in 8 of 10 crystals (whose spectra we took from memory), and no efficiency was set against a measured one."}, "notes": ["Strongest means of largest area. Widths aren't calculated, and a narrow line may stand taller.", "Only a few kinds of bond are examined in naming a mode's motion, so it may also stretch others.", "Stability away from Γ wasn't calculated.", "The values leave out spin–orbit coupling.", "The remaining notes are on the crystal's structure and ground state.", "r²SCAN+rVV10 puts Cu's and Ag's filled d levels too high, so such a compound's gap is typically 0.6 to 1.1 eV too narrow, and can close."], "caution": "Some of these results are doubtful; see the notes after them.", "structure": {"cell": {"a": 6.865, "b": 7.573, "c": 8.509}, "sites": [["Ag", "4i", 0, 0, 0.333], ["Ba", "2b", 0.5, 0, 0], ["Hf", "2d", 0, 0.5, 0], ["Se", "8k", 0.1996, 0.2998, 0.8271]], "relaxed_in": "r²SCAN+rVV10", "starting_structure": "a calculated one from the Alexandria database"}, "values": {"lines_allowed_by_symmetry": 21, "strongest_line_cm-1": 216, "strongest_line_percent_of_area": 31, "strongest_line_efficiency_1e-9_per_cm_per_sr": 2600, "total_efficiency_1e-9_per_cm_per_sr": 8300, "lines": [{"frequency_cm-1": 31, "symmetry": "B3", "area_percent_of_strongest": null, "kinetic_energy_and_motion": "Ag 57%, Ba 24%, Se 17%"}, {"frequency_cm-1": 33, "symmetry": "B1", "area_percent_of_strongest": null, "kinetic_energy_and_motion": "Ag 74%"}, {"frequency_cm-1": 44, "symmetry": "B2", "area_percent_of_strongest": null, "kinetic_energy_and_motion": "Ag 81%; stretches Ag–Se"}, {"frequency_cm-1": 45, "symmetry": "B3", "area_percent_of_strongest": null, "kinetic_energy_and_motion": "Ag 37%, Se 27%, Ba 25%"}, {"frequency_cm-1": 54, "symmetry": "B2", "area_percent_of_strongest": 12, "kinetic_energy_and_motion": "Ba 45%, Se 38%"}, {"frequency_cm-1": 73, "symmetry": "B2", "area_percent_of_strongest": 2, "kinetic_energy_and_motion": "Se 38%, Ag 37%, Hf 25%"}, {"frequency_cm-1": 81, "symmetry": "B3", "area_percent_of_strongest": 81, "kinetic_energy_and_motion": "Hf 35%, Se 32%, Ag 30%"}, {"frequency_cm-1": 90, "symmetry": "B1", "area_percent_of_strongest": 1, "kinetic_energy_and_motion": "Ba 61%, Hf 22%, Se 17%"}, {"frequency_cm-1": 93, "symmetry": "A", "area_percent_of_strongest": 16, "kinetic_energy_and_motion": "Ag 57%, Se 43%"}, {"frequency_cm-1": 96, "symmetry": "B3", "area_percent_of_strongest": 1, "kinetic_energy_and_motion": "Se 67%, Ba 32%"}, {"frequency_cm-1": 97, "symmetry": "A", "area_percent_of_strongest": 2, "kinetic_energy_and_motion": "Se 58%, Ag 42%"}, {"frequency_cm-1": 102, "symmetry": "B2", "area_percent_of_strongest": 1, "kinetic_energy_and_motion": "Se 64%, Ba 35%"}, {"frequency_cm-1": 116, "symmetry": "B1", "area_percent_of_strongest": "<1", "kinetic_energy_and_motion": "Se 72%, Ba 15%"}, {"frequency_cm-1": 139, "symmetry": "A", "area_percent_of_strongest": 71, "kinetic_energy_and_motion": "Se 100%; stretches Ag–Se"}, {"frequency_cm-1": 158, "symmetry": "B1", "area_percent_of_strongest": 14, "kinetic_energy_and_motion": "Se 99%; stretches Ag–Se"}, {"frequency_cm-1": 199, "symmetry": "B3", "area_percent_of_strongest": 3, "kinetic_energy_and_motion": "Se 49%, Ag 48%; stretches Ag–Se"}, {"frequency_cm-1": 202, "symmetry": "B2", "area_percent_of_strongest": 5, "kinetic_energy_and_motion": "Se 52%, Ag 46%; stretches Ag–Se"}, {"frequency_cm-1": 216, "symmetry": "A", "area_percent_of_strongest": 100, "kinetic_energy_and_motion": "Se 100%; stretches Hf–Se"}, {"frequency_cm-1": 231, "symmetry": "B3", "area_percent_of_strongest": 4, "kinetic_energy_and_motion": "Se 69%, Hf 29%; stretches Hf–Se"}, {"frequency_cm-1": 232, "symmetry": "B1", "area_percent_of_strongest": 3, "kinetic_energy_and_motion": "Se 62%, Hf 38%; stretches Hf–Se"}, {"frequency_cm-1": 235, "symmetry": "B2", "area_percent_of_strongest": 3, "kinetic_energy_and_motion": "Se 62%, Hf 38%; stretches Hf–Se"}], "optical_modes_by_where_symmetry_allows_them": {"Raman": "4A", "Raman and infrared": "5B1 + 6B2 + 6B3"}, "mean_electronic_permittivity": 6.83}, "ground_state": {"method": "r²SCAN+rVV10", "program": "dft", "energy_above_hull_meV_per_atom": 91, "magnetic_order": "none"}, "notes_on_the_results": {"notes": ["Its lines under 50 cm⁻¹ aren't counted among the strongest, in the shares or in the efficiencies. They lie close to the laser's own line, and their areas go nearly as the inverse square of an unsure frequency. As calculated, and in percent of the strongest line above 50 cm⁻¹, those areas are 12 at 31, 27 at 33, 18 at 44 and 34 at 45 cm⁻¹.", "The line at 81 cm⁻¹ is 81% as strong as the strongest, so a small error could make them change places.", "In the vibration at 216 cm⁻¹, with the largest move of an atom taken as 0.1 Å, the first-order changes of length include +0.10 Å for Hf–Se (2.52 Å long), −0.05 to −0.01 Å for Ag–Se (2.56 to 2.98 Å long, and changing most at 2.98) and −0.05 to 0.00 Å for Ba–Se (3.40 to 3.45 Å long, and changing most at 3.40).", "With a least direct gap of only 1.35 eV in r²SCAN+rVV10, the Raman strengths are rough, and in our test a gap of 1.2 eV gave ZnO the wrong strongest line. They grow fast as a gap narrows, so any error in the gap shows in them, and a laser of 2.33 eV that is near the real gap, or above it, gives other strengths, by resonance.", "Polar modes are given at their transverse frequencies, with only the Raman area that is scattered within about 15 cm⁻¹ of those. Their longitudinal and oblique waves scatter at other frequencies, up to 251 cm⁻¹, and are left out of the lines, the total and the shares."]}, "run_times": {"this_property": ["r²SCAN+rVV10 finite-difference Γ-point phonons with their ground state (8 atoms, 108 k-points): 50 s on 16 vCPUs (AMD EPYC).", "r²SCAN DFPT permittivity and Born charges with their ground state (8 atoms, 108 k-points, further k-points of its own for the field's response): 54 s on 16 vCPUs (AMD EPYC).", "r²SCAN DFPT Raman tensors and χ⁽²⁾ with their ground state (8 atoms, 4×4×4 k-mesh, 6×6×6 k-mesh for the density and further k-points of its own for the field's response): 5.6 min on 16 vCPUs (Intel Xeon).", "Together these used 2.0 vCPU-hours."]}}